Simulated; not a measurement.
{"title": "First ligand exchange, on hydroxylated rutile SnO₂(110), with 4.7 terminal OH and 4.7 bridging OH per nm²: Hf(NMe₂)₄ binds at O–H and loses NMe₂ as HNMe₂", "sort": "first ligand exchange", "process": "Steps of this sort occur in a precursor's half-cycle of atomic layer deposition. These molecules and this surface are one of many combinations that were calculated for comparison, and need not be a working process.", "equation": "O–H* + Hf(NMe₂)₄ → O–Hf(NMe₂)₃* + HNMe₂", "notation": "A star marks what is bound to the surface. NMe₂ is dimethylamido.", "surface": "hydroxylated rutile SnO₂(110), with 4.7 terminal OH and 4.7 bridging OH per nm²", "molecules": ["Hf(NMe₂)₄, tetrakis(dimethylamido)hafnium (TDMAH)", "HNMe₂, dimethylamine"], "series": [{"series": "on several surfaces: Hf(NMe₂)₄ binds at X–H and loses NMe₂ as HNMe₂", "what_changes": "the surface", "here": "hydroxylated rutile SnO₂(110), with 4.7 terminal OH and 4.7 bridging OH per nm²"}, {"series": "on hydroxylated rutile SnO₂(110), with 4.7 terminal OH and 4.7 bridging OH per nm²: M(NMe₂)₄ binds at O–H and loses NMe₂ as HNMe₂", "what_changes": "the central atom M", "here": "Hf"}, {"series": "on hydroxylated rutile SnO₂(110), with 4.7 terminal OH and 4.7 bridging OH per nm²: HfL₄ binds at O–H and loses L as HL", "what_changes": "the ligand L", "here": "NMe₂"}], "method": {"slab": "The slab was cut from the bulk crystal, with 4 trilayers, of which the lowest 2 are held. Water was split on it, at places that were sought with the learned potential PET-MAD and ranked in r²SCAN+rVV10. Its back has the same ending, which is held too. The cell has r²SCAN+rVV10's own lattice constants. Binding on this face changes with the number of layers. On the bare slab, split water is bound about 0.1 eV (6%) more weakly than with five or six. For this record DFT relaxed all but the 90 held atoms of the slab's 180 (Sn₄₈H₂₄O₁₀₈), in a periodic cell of 11.71 by 11.71 Å at 70° (1.29 nm²) that is 35 Å high.", "dft": "Plane-wave PAW DFT in our DFT code, with a cutoff of 540 eV (around which the plane waves fade out), the Γ point alone, Gaussian smearing of 0.01 eV and a dipole correction. Each gas is one molecule in a box, at the same cutoff. Structures were converged on r²SCAN+rVV10's own forces, to 0.03 eV/Å unless a doubt says otherwise, by our optimiser, in which a learned potential only chooses the next point. Each energy is then a single point with a search for lower electronic states, magnetic ones included. The values in HSE06-D3(BJ), rev-vdW-DF2 and RPBE are such single points on r²SCAN+rVV10's structures, and not those methods' own minima or saddles. RPBE has no dispersion term, so can put a state that dispersion binds, as it does a large adsorbed molecule, far too high.", "search": "Paths were searched with the potential PET-MAD (PET-MAD-S 1.6, learned from r²SCAN without spin), with D3(BJ) added. From 28 choices of reacting atoms it relaxed 224 poses with the bonds half made, tried to climb from 33 of them to saddles, and drove the bonds from 20 other starts, and found 22 paths, repeats included. The choices were of these sorts: at an OH bonded to one Sn, with that group's own hydrogen; at an OH bonded to two Sn, with that group's own hydrogen; at an OH bonded to two Sn, with the proton of a neighbour, an OH bonded to one Sn; at an OH bonded to one Sn, with the proton of a neighbour, an OH bonded to one Sn; at an OH bonded to one Sn, with the proton of a neighbour, an OH bonded to two Sn; at an OH bonded to two Sn, with the proton of a neighbour, an OH bonded to two Sn; at an OH bonded to two Sn, with that group's own hydrogen, from a start that also touches an OH bonded to one Sn; at an OH bonded to one Sn, with that group's own hydrogen, from a start that also touches an OH bonded to two Sn; and 3 more. A second learned potential made 181 further searches for saddles and relaxed 200 poses of the adsorbed gas. The path that is given began as the second potential's proposal. One of the lowest paths was then tried in DFT. A lower path, or another reaction altogether, may exist. Any barrier between the gas and the path's start wasn't searched for in DFT.", "zero_point_terms": "They are harmonic, from the vibrations of 20 atoms at and around the reacting bonds, with all the others held. Each is for r²SCAN+rVV10's own states, and needn't suit a method whose value is between others. None is given for a value whose free molecule isn't wholly among those atoms.", "warnings": "The optimiser's points go through the program's interface for dynamics, which can warn of a trajectory's energy whenever the search jumps to an unrelated structure. A real change of electronic state at a given structure shows against its single point, and is then listed as a doubt."}, "known_errors": ["This sort of step missed our check against measurements. Against 4 measured apparent activation energies, of silanes with silica's OH and of water with Al–CH₃, with zero-point terms added, r²SCAN+rVV10 was off by 0.27 eV on average (31% of their mean size), and too low in 2. On the same structures the error was 0.26 eV (30%) in HSE06-D3(BJ), 0.28 eV (33%) in rev-vdW-DF2, 0.48 eV (56%) in RPBE. Of 5 differences over 0.3 eV between those cases, r²SCAN+rVV10 had the right sign in 3, and was off by 0.45 eV (55%) on average. One reference was measured in supercritical CO₂, and one is our slope through two measured rates. No barrier of a metal precursor, or on a nitride, was checked. As a rough test of energies, one molecule's ligand exchanges in r²SCAN+rVV10 released this share of a whole cycle's measured heat, which includes the film's condensation: 72% for Al₂O₃.", "In 97 random steps of this kind, searched with one potential, a second search with twice the tries found a path more than 0.1 eV lower, or one with no barrier, in 16, where barriers averaged 0.9 eV. Three slower ones hadn't ended, and neither search can find a mechanism that wasn't among its routes.", "On our structures, mostly of non-metals, VASP's single points repeated 133 of r²SCAN+rVV10's barriers to 0.008 eV on average (1% of their mean size), and 159 reaction energies to 0.012 eV (1%). A finer k-mesh moved such values by under 0.01 eV on average (under 1%), and by 0.17 eV at most.", "Energies are electronic ones, extrapolated to no smearing, with no zero-point, thermal or entropy terms and no spin–orbit coupling. They hold for this slab and coverage, and the slab's size wasn't varied for this case."], "doubts": ["Some of these results are doubtful; see the notes after them."], "reacting_bonds": {"site_and_mechanism": "at an OH bonded to one Sn, with the proton of a neighbour, an OH bonded to two Sn", "bonds_to_form": ["H167–N183", "Hf181–O174"], "bonds_to_break": ["O161–H167"], "pairs_that_the_search_drew_together": ["H175–O161"], "bonds_free_to_break_or_stay": ["Hf181–N183", "O174–H175"]}, "outcome": "No barrier was found along this path. DFT followed it downhill to the reacted state. It starts 0.52 eV below the reactants apart, with the gas's nearest atom 2.4 Å from one of the surface's. The path's largest rise is from the path's end to the products apart.", "values": [{"quantity": "barrier from the path's start to its end", "definition": "No saddle was found, in r²SCAN+rVV10. The other methods didn't test that.", "eV": {"r²SCAN+rVV10": 0.0}}, {"quantity": "largest rise", "definition": "Each method's own largest rise from one state to a later one, between the reactants and the products, among the states that it calculated. In r²SCAN+rVV10 it's from the path's end to the products apart.", "eV": {"HSE06-D3(BJ)": 0.33, "rev-vdW-DF2": 0.26, "RPBE": 0.04}, "zero_point_term_to_add_eV": {"r²SCAN+rVV10": -0.09}}, {"quantity": "reaction energy", "definition": "The energy of the products apart less that of the reactants apart. It's negative where the step releases energy. The surface after was relaxed from this path's end, and may not be in its lowest form.", "eV": {"HSE06-D3(BJ)": -1.91, "rev-vdW-DF2": -1.63, "RPBE": -0.23}}, {"quantity": "reaction energy to the lowest product found", "definition": "The same equation's energy, to the lowest product of a separate search over sites and conformers, which a learned potential proposed and DFT relaxed. No path to that product was calculated. This case's series take this value. Its route or site, before it relaxed: with the Hf set on three O of the face's, in a search over the places beside its anchor. In it O161 is bonded to Sn150, Sn147 and Hf181; Hf181 is bonded to N210, N201, N192, O161 and O174.", "eV": {"HSE06-D3(BJ)": -2.0, "rev-vdW-DF2": -1.79, "RPBE": -0.38}}, {"quantity": "reaction energy before anything leaves", "definition": "The energy of the path's end less that of the reactants apart.", "eV": {"r²SCAN+rVV10": -2.2, "HSE06-D3(BJ)": -2.24, "RPBE": 0.04}}, {"quantity": "desorption energy of what leaves", "definition": "The energy of the products apart less that of the path's end. It includes the surface's relaxation afterwards, and no barrier to it was searched for.", "eV": {"HSE06-D3(BJ)": 0.33, "rev-vdW-DF2": 0.26, "RPBE": -0.27}, "zero_point_term_to_add_eV": {"r²SCAN+rVV10": -0.09}}], "notes": ["DFT's first path had no barrier, and ended on the surface, before anything left, at -2.20 eV from the reactants apart in r²SCAN+rVV10. It then tried the proposed paths whose products the potential put lower. That gave a path whose saddles and end reach -0.87 eV, and whose last energy, with any further reactions, is -1.26 eV. It was less sound or not clearly better, so this record gives the first."], "states": {"about": "All of these are r²SCAN+rVV10's, unless a key names another method. An atom's number is its place in the cell, and a bonded neighbour is any atom within about 1.3 times the sum of the covalent radii, which at a saddle can be a mere contact. Energies count from the surface before the step, with any arriving gas far away. Stiff vibrations are the harmonic ones above 1300 cm⁻¹, of the atoms around the reacting bonds alone. A slab's gap and edges are those of the whole thin slab at its k-points, surface states and underside included, so they aren't the material's own. Where a molecule has no bound empty level, its LUMO is a state of its box. The dipole is the whole cell's, and is positive where its positive end is on top.", "in_order": [{"state": "the surface before the step", "is": "a minimum", "lengths_Å": {"O161–H167": 1.0, "H175–O161": 3.18, "O174–H175": 0.97}, "stiff_vibrations_per_cm": [3002, 3734], "bonded_neighbours_Å": {"O161": "H167 1.00, Sn150 2.10, Sn147 2.11", "H167": "O161 1.00", "O174": "H175 0.97, Sn144 2.02", "H175": "O174 0.97"}, "bader_charges_e": {"O161": -1.27, "H167": 0.64, "O174": -1.24, "H175": 0.59}, "gap_eV": {"r²SCAN+rVV10": 2.29, "HSE06-D3(BJ)": 3.39}, "band_edges_from_the_vacuum_eV": {"r²SCAN+rVV10": {"highest_filled": -7.49, "lowest_empty": -5.2}, "HSE06-D3(BJ)": {"highest_filled": -8.39, "lowest_empty": -5.0}}, "dipole_e_Å": -0.01}, {"state": "the arriving gas", "is": "a molecule of HfC₈H₂₄N₄", "lengths_Å": {"Hf181–N183": 2.03}, "bonded_neighbours_Å": {"Hf181": "N183 2.03, N201 2.03, N210 2.04, N192 2.04", "N183": "C184 1.44, C182 1.45, Hf181 2.03"}, "bader_charges_e": {"Hf181": 2.4, "N183": -1.27}, "homo_lumo_gap_eV": {"r²SCAN+rVV10": 4.44, "HSE06-D3(BJ)": 4.79}}, {"state": "the path's start", "is": "no minimum, but the point from which DFT's free relaxation began, as the potential's search placed it", "energy_eV": -0.52, "lengths_Å": {"H167–N183": 3.92, "Hf181–O174": 4.76, "O161–H167": 1.0, "H175–O161": 3.17, "O174–H175": 0.97}}, {"state": "the path's end", "is": "a minimum", "energy_eV": -2.2, "lengths_Å": {"H167–N183": 1.05, "Hf181–O174": 2.22, "O161–H167": 1.65, "H175–O161": 3.51, "Hf181–N183": 2.28, "O174–H175": 0.99}, "bonded_neighbours_Å": {"O161": "Sn147 2.00, Sn150 2.00", "H167": "N183 1.05", "O174": "H175 0.99, Sn144 2.11, Hf181 2.22", "H175": "O174 0.99", "Hf181": "N210 2.03, N192 2.06, N201 2.06, N183 2.28, O174 2.22, C200 2.85", "N183": "H167 1.05, C182 1.48, C184 1.48, Hf181 2.28"}, "bader_charges_e": {"O161": -1.27, "H167": 0.49, "O174": -1.3, "H175": 0.61, "Hf181": 2.48, "N183": -1.18}, "gap_eV": {"r²SCAN+rVV10": 0.29, "HSE06-D3(BJ)": 1.1}, "dipole_e_Å": 0.59}, {"state": "the surface after the step", "is": "a minimum", "lengths_Å": {"Hf181–O174": 2.23, "H175–O161": 3.37, "O174–H175": 0.98}, "stiff_vibrations_per_cm": [3453], "bonded_neighbours_Å": {"O161": "Sn150 2.08, Sn147 2.09, Hf181 2.14", "O174": "H175 0.98, Sn144 2.06, Hf181 2.23", "H175": "O174 0.98", "Hf181": "N210 2.02, N201 2.06, N192 2.09, O161 2.14, O174 2.23"}, "bader_charges_e": {"O161": -1.33, "O174": -1.3, "H175": 0.62, "Hf181": 2.52}, "gap_eV": {"r²SCAN+rVV10": 0.02, "HSE06-D3(BJ)": 0.39}, "band_edges_from_the_vacuum_eV": {"HSE06-D3(BJ)": {"highest_filled": -5.32, "lowest_empty": -4.93}}, "dipole_e_Å": 0.37, "other_bonds_since_the_reactants": "O161–Hf181 formed"}, {"state": "the leaving gas", "is": "a molecule of C₂H₇N", "lengths_Å": {"H167–N183": 1.01}, "bonded_neighbours_Å": {"H167": "N183 1.01", "N183": "H167 1.01, C182 1.45, C184 1.45"}, "bader_charges_e": {"H167": 0.34, "N183": -1.03}, "homo_lumo_gap_eV": {"r²SCAN+rVV10": 5.15, "HSE06-D3(BJ)": 5.61}}]}, "structures": {"about": "Positions in Å of the reacting groups and the atoms that hold them, with the vacuum along +z. The slab is periodic in its plane, so two bonded atoms may be printed a cell apart. The minima and saddles are r²SCAN+rVV10's.", "the path's start": "Sn144 5.90 8.31 18.52; Sn147 2.68 10.13 18.44; Sn150 5.30 11.96 18.44; O161 4.08 10.91 19.81; H167 4.61 10.16 20.21; O174 5.63 8.78 20.47; H175 5.08 8.11 20.90; Hf181 6.06 8.04 25.16; C182 5.61 10.64 23.66; N183 5.00 9.39 24.04; C184 3.64 9.28 23.56; H185 5.64 10.77 22.57; H186 5.07 11.50 24.08; H187 6.65 10.70 24.02; H188 3.00 10.08 23.98; H189 3.21 8.32 23.83; H190 3.58 9.38 22.46; C191 9.22 8.07 25.24; N192 7.98 7.97 24.50; C193 8.20 7.79 23.08; H194 9.83 8.92 24.90; H195 9.02 8.21 26.31; H196 9.83 7.17 25.13; H197 7.25 7.76 22.53; H198 8.74 6.86 22.86; H199 8.80 8.61 22.66; C200 6.34 7.66 28.13; N201 6.03 8.63 27.11; C202 5.68 9.92 27.67; H203 6.59 6.69 27.69; H204 5.49 7.50 28.82; H205 7.20 7.97 28.75; H206 5.45 10.64 26.89; H207 4.80 9.84 28.33; H208 6.50 10.33 28.28; C209 3.99 5.96 25.79; N210 5.20 6.21 25.03; C211 5.63 5.04 24.29; H212 3.69 6.86 26.34; H213 3.15 5.67 25.14; H214 4.13 5.16 26.53; H215 6.54 5.25 23.73; H216 5.84 4.19 24.96; H217 4.86 4.71 23.57", "the path's end": "Sn144 5.90 8.30 18.56; Sn147 2.71 10.16 18.47; Sn150 5.26 11.94 18.48; O161 4.02 10.99 19.73; H167 4.44 10.43 21.23; O174 5.59 8.29 20.65; H175 4.80 7.71 20.71; Hf181 5.85 8.71 22.81; C182 4.81 11.80 22.62; N183 4.44 10.41 22.27; C184 3.03 10.12 22.60; H185 4.15 12.50 22.11; H186 4.76 11.96 23.70; H187 5.83 11.99 22.29; H188 2.85 10.21 23.67; H189 2.79 9.09 22.29; H190 2.36 10.80 22.06; C191 8.62 9.92 23.51; N192 7.88 8.99 22.66; C193 8.75 7.91 22.20; H194 9.45 10.38 22.95; H195 7.97 10.71 23.88; H196 9.07 9.40 24.37; H197 8.22 7.24 21.53; H198 9.14 7.32 23.05; H199 9.61 8.31 21.66; C200 6.48 8.47 25.58; N201 5.60 9.30 24.77; C202 4.80 10.11 25.66; H203 7.12 7.83 24.96; H204 5.91 7.81 26.25; H205 7.15 9.09 26.20; H206 4.09 10.74 25.12; H207 4.22 9.49 26.36; H208 5.43 10.77 26.28; C209 4.19 6.43 24.10; N210 5.18 6.81 23.12; C211 5.59 5.66 22.34; H212 3.90 7.29 24.71; H213 3.29 6.02 23.62; H214 4.58 5.65 24.78; H215 6.33 5.93 21.58; H216 6.04 4.89 22.98; H217 4.75 5.20 21.81"}, "notes_on_the_results": {"doubts": ["The single point of the lowest product has a force of 0.08 eV/Å, where the run that made its structure had 0.01."]}, "run_times": ["search for the step's paths with the learned potential PET-MAD and D3(BJ) (217 atoms): 11,429 s on 16 vCPUs (AMD EPYC).", "first guesses at the step's saddles with the learned potential PET-MAD and D3(BJ) (217 atoms): 1,127 s on 16 vCPUs (AMD EPYC).", "searches for saddles and their ends with a learned potential, and not DFT, 3 runs (217 atoms): 43 to 615 s each on one shared H100.", "turning groups about their bonds, with no energies: 7 s on 4 vCPUs (AMD EPYC).", "relaxations with a learned potential, and not DFT, 2 runs (207 to 217 atoms): 53 to 83 s each on one shared H100.", "checks of the proposed structures with the learned potential PET-MAD and D3(BJ), 2 runs (217 atoms): 173 to 910 s each on 8 vCPUs (AMD EPYC, Intel Xeon).", "r²SCAN+rVV10 relaxation in our DFT code, with the learned potential PET-MAD choosing the steps, 15 runs (180 to 217 atoms): 66 to 3,116 s each on 16 vCPUs (AMD EPYC, Intel Xeon).", "r²SCAN+rVV10 single point in our DFT code, with a search for lower electronic states, 23 runs (180 to 217 atoms): 106 to 1,422 s each on 16 vCPUs (AMD EPYC, Intel Xeon).", "r²SCAN+rVV10 relaxation of a molecule in our DFT code, with the learned potential PET-MAD choosing the steps (37 atoms): 97 s on 16 vCPUs (AMD EPYC).", "r²SCAN+rVV10 single point of a molecule in our DFT code, with a search for lower electronic states (37 atoms): 53 s on 16 vCPUs (AMD EPYC).", "r²SCAN+rVV10 search for saddles and their ends in our DFT code, with the learned potential PET-MAD choosing the steps, 2 runs (217 atoms): 463 to 18,407 s each on 16 vCPUs (AMD EPYC, AMD EPYC 9755).", "search for the lowest product with the learned potential PET-MAD and D3(BJ) (217 atoms): 1,023 s on 16 vCPUs (Intel Xeon).", "relaxations with the learned potential PET-MAD and D3(BJ) (207 atoms): 354 s on 16 vCPUs (Intel Xeon).", "r²SCAN+rVV10 relaxation of a molecule in our DFT code, with the learned potential PET-MAD choosing the steps, 4 runs (10 atoms): 21 to 52 s each on 8 vCPUs (AMD EPYC, Intel Xeon).", "r²SCAN+rVV10 single point of a molecule in our DFT code, with a search for lower electronic states, 4 runs (10 atoms): 19 to 66 s each on 8 vCPUs (AMD EPYC, Intel Xeon).", "rev-vdW-DF2 single point in our DFT code, with a search for lower electronic states, 3 runs (180 to 217 atoms): 101 to 617 s each on 16 vCPUs (AMD EPYC, Intel Xeon).", "RPBE single point in our DFT code, with a search for lower electronic states, 3 runs (180 to 217 atoms): 91 to 268 s each on 16 vCPUs (AMD EPYC).", "HSE06-D3(BJ) single point in our DFT code, with a search for lower electronic states, 2 runs (207 to 217 atoms): 28 to 32 s each on one H100.", "rev-vdW-DF2 single point of a molecule in our DFT code, with a search for lower electronic states (37 atoms): 39 s on 16 vCPUs (AMD EPYC).", "RPBE single point of a molecule in our DFT code, with a search for lower electronic states (37 atoms): 22 s on 16 vCPUs (AMD EPYC).", "HSE06-D3(BJ) single point of a molecule in our DFT code, with a search for lower electronic states (37 atoms): 14 s on one H200.", "rev-vdW-DF2 single point of a molecule in our DFT code, with a search for lower electronic states, 2 runs (10 atoms): 15 to 20 s each on 8 vCPUs (AMD EPYC).", "RPBE single point of a molecule in our DFT code, with a search for lower electronic states, 2 runs (10 atoms): 8 to 13 s each on 8 vCPUs (AMD EPYC).", "HSE06-D3(BJ) single point of a molecule in our DFT code, with a search for lower electronic states, 2 runs (10 atoms): 19 to 24 s each on 8 vCPUs (AMD EPYC).", "HSE06-D3(BJ) single point in our DFT code, with a search for lower electronic states (180 atoms): 17 s on one H200.", "rev-vdW-DF2 single points on 2 structures in our DFT code, with a search for lower electronic states (217 atoms): 457 s on 16 vCPUs (AMD EPYC).", "RPBE single points on 2 structures in our DFT code, with a search for lower electronic states (217 atoms): 1,179 s on 16 vCPUs (Intel Xeon).", "HSE06-D3(BJ) single points on 2 structures in our DFT code, with a search for lower electronic states (217 atoms): 855 s on 16 vCPUs (AMD EPYC).", "r²SCAN+rVV10 force constants by finite differences in our DFT code, 13 runs (37 to 217 atoms): 461 to 28,645 s each on 16 vCPUs (AMD EPYC, Intel Xeon).", "r²SCAN+rVV10 force constants by finite differences in our DFT code, 2 runs (10 atoms): 162 to 179 s each on 8 vCPUs (AMD EPYC).", "rev-vdW-DF2 single points on 6 structures in our DFT code, with a search for lower electronic states (217 atoms): 3,478 s on 16 vCPUs (Intel Xeon).", "RPBE single points on 6 structures in our DFT code, with a search for lower electronic states (217 atoms): 1,192 s on 16 vCPUs (AMD EPYC).", "HSE06-D3(BJ) single points on 6 structures in our DFT code, with a search for lower electronic states (217 atoms): 8,519 s on 16 vCPUs (Intel Xeon)."]}